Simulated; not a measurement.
{"formula": "Zn3Se2S", "space_group": "Cc", "property": "point defect", "of": {"defect": "S on Se's site", "site": ["Se", "4a", 0.3826, 0.2521, 0.6334]}, "method": {"name": "r²SCAN supercell at one k-point, searched from several starting structures in PBEsol, corrected for its size, and set against HSE06's band edges", "program": "VASP 6.6.1, with our DFT code for the band edges and the permittivity, and pydefect 0.10.1 for the correction"}, "notes": ["An electron that might trap itself beside it wasn't sought. Only the nearest neighbours are listed, so longer bonds may be left out. HSE06 often makes so wide a gap too narrow, by a few tenths of an eV or, in the widest, by over 2 eV, so levels may lie further from one edge or both than is given, and one just inside the true gap may be missed. The edges' error also passes into the formation energies of charged states, and of those with a shallow or localised carrier.", "The remaining notes are on the crystal's structure and ground state.", "The gap in r²SCAN is typically 20 to 30% too narrow, by our tests."], "caution": "Some of these results are doubtful; see the notes after them.", "structure": {"cell": {"a": 6.825, "b": 11.823, "c": 6.822, "beta": 109.44}, "sites": [["Zn", "4a", 0, 0.0775, 0], ["Zn", "4a", 0.0034, 0.2432, 0.513], ["Zn", "4a", 0.0186, 0.4165, 0.0135], ["Se", "4a", 0.3817, 0.084, 0.1335], ["Se", "4a", 0.3826, 0.2521, 0.6334], ["S", "4a", 0.3823, 0.4187, 0.1342]], "relaxed_in": "r²SCAN", "starting_structure": "a calculated one from the Alexandria database"}, "values": {"host_band_gap_eV": 2.67, "stable_charges": [0], "transition_levels": [], "formation_energy_with_fermi_level_at_valence_band_top_eV": {"0": 0.06}, "formation_energy_with_fermi_level_in_mid_gap_eV": 0.06, "growth_for_these_energies": {"favours_the_defect": "most", "chemical_potentials_from_elements_at_0_K_eV": {"S": -1.96, "Se": -1.7}, "in_equilibrium_with": ["the phases into which the crystal would decompose, in its place", "solid ZnS from the Materials Project", "solid ZnSe from the Materials Project"]}}, "ground_state": {"method": "r²SCAN", "program": "our DFT code", "energy_above_hull_meV_per_atom": 5, "magnetic_order": "none"}, "notes_on_the_results": {"notes": ["Charges from +2 to −2 were calculated, in a supercell of 48 atoms whose images lie 10.4 Å apart. There, at one mean-value k-point, away from Γ, VASP relaxed 17 defect structures with PBEsol, and then, with r²SCAN, the best at each charge that the defect held. A relaxation stops, often at its first step in the second functional, once it is predicted to gain under 4 meV more in the first or 8 meV in the second, and that gain is counted. One that runs out of steps may have up to 50 meV left. The size correction (after Kumagai and Oba) uses a static permittivity of 9.2. Of two sites it is on the one that is lowest at a charge of 0, by 0.00 eV in PBEsol. Its other charges were started only there, and on another site its levels may differ.", "Aligned by the mean electrostatic potential, HSE06's valence-band top lies 0.36 eV below r²SCAN's, and its conduction-band bottom 0.21 eV above r²SCAN's, whose gap is 2.10 eV with the supercell's settings. Unless it is said below, a deep level stays put while those edges move, so its depth changes by that edge's shift.", "The defect is neutral at every Fermi level, with no level in the gap.", "At a charge of 0, it has 4 Zn at 2.36 Å, where Se had 4 Zn at 2.45 Å.", "These energies put the crystal 5 meV per atom above its competing phases of other formulas, which is within the functional's error, so it is taken as level with them, which narrows the chemical potentials' range or fixes them.", "With the Fermi level at the valence-band top, the formation energy is 1.75 eV at a charge of +2. By these runs that charge is never stable, and in a larger cell the defect may not keep it."], "on_the_method": {"known_error": "This sort of defect wasn't checked systematically, but donors' levels deeper than 0.1 eV were 0.4 eV from measured ones on average, and anion vacancies' 0.6 eV; formation energies were 0.5 eV off for Schottky and Frenkel pairs, nearly all in halides, and a like calculation of neutral oxygen vacancies was 0.8 eV off."}}, "run_times": {"this_property": ["Our DFT code, r²SCAN single point (12 atoms, 36 k-points): 8 s on 4 vCPUs (AMD EPYC 9R45).", "Our DFT code, HSE06 single point with band energies (12 atoms, 36 k-points, bands at 1 k-point): 87 s on 16 vCPUs (AMD EPYC).", "Our DFT code, r²SCAN single point with band energies (12 atoms, 80 k-points, bands at 4 k-points): 19 s on 4 vCPUs (Intel Xeon).", "Our DFT code, r²SCAN DFPT Γ-point phonons, permittivity and Born charges with their ground state (12 atoms, 4×4×4 k-mesh, 6×6×6 k-mesh for the density and further k-points of its own for the field's response): 2.6 min on 16 vCPUs (AMD EPYC).", "pydefect, finite-size charge corrections, 13 runs: 2 to 3 s each on 4 vCPUs (AMD EPYC), summing to 32 s.", "Its runs, timed or not, include those on the perfect crystal, and any on an element, but not those behind its hull of competing phases."]}}